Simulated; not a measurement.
{"formula": "CaIn2Sb", "space_group": "P4/mmm", "property": "plasma frequency and Fermi velocity", "method": {"name": "r²SCAN+rVV10", "program": "The DFT code and BoltzTraP2 26.3.1", "known_error": "In our tests on 28 metals, its plasma frequencies missed the measured ones by 13% in the median and were mostly too high, most of all in the magnets Fe and FeSn, at 1.7 and 2.6 times the measured."}, "notes": ["BoltzTraP2 interpolated the bands from 1155 irreducible k-points. The sums over the Fermi surface are at 300 K, without spin–orbit coupling. The plasma frequency is Drude's, unscreened. All electrons are taken to have one mean free path λ, which isn't calculated. Correlations that make electrons heavier are left out."], "structure": {"cell": {"a": 4.549, "c": 5.107}, "sites": [["Ca", "1a", 0, 0, 0], ["In", "2e", 0, 0.5, 0.5], ["Sb", "1c", 0.5, 0.5, 0]], "relaxed_in": "r²SCAN+rVV10", "starting_structure": "a calculated one from the Alexandria database"}, "values": {"plasma_frequency_eV": 6.29, "rms_fermi_velocity_1e5_m_per_s": 10.4, "resistivity_times_mean_free_path_1e-16_ohm_m2": 13.7, "lowest_plasma_frequency_eV": 6.07, "highest_plasma_frequency_eV": 6.71, "resistivity_times_mean_free_path_along_best_axis_1e-16_ohm_m2": 11.9, "resistivity_times_mean_free_path_along_worst_axis_1e-16_ohm_m2": 14.7}, "ground_state": {"method": "r²SCAN+rVV10", "program": "dft", "energy_above_hull_meV_per_atom": 91, "magnetic_order": "none"}, "notes_on_the_results": {"notes": ["The plasma frequency is 6.07 eV in the ab plane and 6.71 along c, with a root mean square of 6.29. On their own k-mesh, these sums have 0.37 states per eV and atom at the Fermi level.", "The resistivity times λ is 14.7 × 10⁻¹⁶ Ω m² in the ab plane and 11.9 along c, with a harmonic mean of 13.7."]}, "run_times": {"this_property": ["r²SCAN+rVV10 single point with band energies, 5 runs (4 atoms, 400 k-points): from 10 s (bands at 80 k-points) to 17 s (bands at 320 k-points) on 4 vCPUs (AMD EPYC), summing to 67 s.", "r²SCAN+rVV10 single point with band energies, 2 runs (4 atoms, 400 k-points): 8 s (bands at 448 k-points) and 8 s (bands at 1,155 k-points) on 16 vCPUs (AMD EPYC).", "BoltzTraP2, band interpolation and Boltzmann transport, 4 runs (4 atoms, 5 bands): from 7 s (180 irreducible k-points) to 14 s (1,155 irreducible k-points) on 4 vCPUs (AMD EPYC), summing to 39 s.", "Together these used 11 vCPU-minutes."]}}